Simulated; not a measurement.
{"formula": "YAlCO", "space_group": "P6_3mc", "property": "surface energy and band edges", "of": {"face": "(1 0 -1 2)", "terminations": ["C, with Y at 0.95 Å beneath it as cut", "2 O, with Y at 0.31 Å beneath it as cut"]}, "method": {"name": "r²SCAN on a slab", "program": "dft"}, "notes": ["The cut breaks 7.3 Y–C (2.53 Å), 7.3 Y–O (2.28 Å) and 4.8 Al–C (2.12 Å) bonds per nm², besides 7.3 Y–Al (3.04 Å) contacts, for the two new faces together.", "The slab's two sides differ, so its energy and stress are their means, and any pair of numbers is in the order of the terminations.", "The slab is bare and stoichiometric. A learned potential (PET-OMat) chose its cut.", "The remaining notes are on the crystal's structure and ground state.", "The gap in r²SCAN is typically 20 to 30% too narrow, by our tests."], "caution": "Some of these results are doubtful; see the notes after them.", "structure": {"cell": {"a": 3.44, "c": 10.445}, "sites": [["Y", "2b", "1/3", "2/3", 0], ["Al", "2a", 0, 0, 0.2208], ["C", "2b", "1/3", "2/3", 0.65], ["O", "2a", 0, 0, 0.3929]], "relaxed_in": "r²SCAN", "starting_structure": "a calculated one, made by putting other elements into a structure from the Materials Project or the Crystallography Open Database and relaxing it with the learned potential PET-OMat", "slab": {"atoms": 48, "thickness_A": 15.5, "surface_cell": {"a": 3.44, "b": 12.03, "gamma": 90.0}}}, "values": {"mean_surface_energy_J_per_m2": null, "ionisation_energy_eV": null, "electron_affinity_eV": null}, "ground_state": {"method": "r²SCAN", "program": "dft", "energy_above_hull_meV_per_atom": 23, "magnetic_order": "none"}, "notes_on_the_results": {"notes": ["As cut, the slab has an electric field inside, from a polar cut or from charge that passes between its sides, and it wasn't relaxed. Another termination of this face needn't have one. Such a field tilts a slab's levels, and makes its energy depend on its thickness. So its figures are unreliable, and none is given as a value."], "on_the_method": {"known_error": "None applies, since it gives no value."}}, "run_times": {"this_property": ["The learned potential PET-OMat, first guess at the structure, which DFT may not use (8 atoms): 12 s on 4 vCPUs (AMD EPYC).", "The learned potential PET-OMat, screening and relaxations of candidate slabs, 5 runs (at most 128 atoms): from 28 s (1 face) to 5.3 min (12 faces) on 16 vCPUs, summing to 8.7 min.", "r²SCAN relaxation in a fixed cell (32 atoms, 10 k-points, cell with vacuum, 5 steps): 76 s on 4 vCPUs (Intel Xeon Platinum 8259CL).", "r²SCAN single point, 2 runs: 5 s (8 atoms, 108 k-points) and 69 s (32 atoms, 12 k-points, cell with vacuum) on 4 vCPUs (AMD EPYC).", "r²SCAN relaxation in a fixed cell, 3 runs (cell with vacuum): from 18 s (48 atoms, 6 k-points, 6 steps) to 23 s (72 atoms, 6 k-points, 5 steps) on 16 vCPUs, summing to 64 s.", "r²SCAN single point, 13 runs: from 4 s (8 atoms, 108 k-points) to 79 s (8 atoms, 2,080 k-points) on 4 vCPUs (AMD EPYC), summing to 5.4 min.", "r²SCAN single point, 9 runs: from 9 s (16 atoms, 256 k-points, cell with vacuum) to 3.1 min (96 atoms, 40 k-points, cell with vacuum) on 16 vCPUs (AMD EPYC), summing to 9.9 min.", "r²SCAN single point with band energies, 2 runs (cell with vacuum): 44 s (48 atoms, 12 k-points, bands at 23 k-points) and 67 s (72 atoms, 8 k-points, bands at 18 k-points) on 16 vCPUs (AMD EPYC).", "r²SCAN single point with band energies, 2 runs (8 atoms, bands at 1 k-point): 4 s (72 k-points) and 5 s (147 k-points) on 4 vCPUs (AMD EPYC).", "HSE06 single point with band energies (8 atoms, 147 k-points, bands at 2 k-points): 7 s on 16 vCPUs (AMD EPYC).", "HSE06 single point, 2 runs (cell with vacuum): 42 s (32 atoms, 8 k-points) and 71 s (48 atoms, 6 k-points) on 16 vCPUs (AMD EPYC).", "Together these used 6.8 vCPU-hours.", "These runs were for 6 cuts of its faces together."]}}